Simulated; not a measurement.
{"formula": "CsCaUI6", "space_group": "P-31c", "property": "orbital make-up of the electronic states", "method": {"name": "r²SCAN+U (U = 1 eV on uranium), with Löwdin's projections of the states", "program": "dft", "known_error": "We haven't tested it with a U on an f shell, and without a U another choice of orbitals often changes a share by 10 to 60% of itself, and typically moves a centre by 0.1 eV, or by 0.3 for an early metal's d and 0.7 for a metal's p."}, "notes": ["The DFT code projects the states on free atoms' orbitals, made orthogonal by Löwdin's method, and our own script averages over energy, so counts and shares are approximate.", "A shell's centre is the mean energy of the middle 80% of its filled states, over all its element's atoms, and its marks are the means around their 10% and 90% points. Its count includes its share of the bonds, so a formally empty shell has one too.", "Energies are from the valence-band top, and states are counted down to −12 eV, or −17 for Cs 5p, U 6d and I 5p. A shell may have gaps between its marks, so its centre is a mean and needn't be a level. Weight in a distant band can pull a mark far out, and the centre too.", "The U lowers the filled states of the shell that it acts on and raises the empty ones, so these figures depend on its size.", "In reality the 5f states of U are much changed by spin–orbit coupling and by correlation, which are left out, so their figures are only a rough guide.", "The shares of the highest filled and the lowest empty state are means over any states that are degenerate with them. Those within 0.3 eV can differ, since a flatter band nearby can outweigh that state.", "The rest of the states lies in shells that aren't named, such as most elements' outer s, or in no orbital, as between the atoms. Most metals' empty p shells aren't projected on, so their neighbours' counts and shares take in part of that weight.", "The empty d shell of Ca is projected on for the shares, and not for the counts.", "The empty d shell of Cs isn't projected on, so the other atoms' shares take in part of that weight.", "The d shells of Ca and U are wide enough to take in part of the neighbours' states, so their weight in the filled states can be too high.", "These states are calculated without spin–orbit coupling, which would split Cs 5p and I 5p.", "The remaining notes are on the crystal's structure and ground state.", "The ground state's moments on uranium are the spins alone, without the orbital moments that spin–orbit coupling brings. The real moments on uranium, and their order, may be quite different, or they may vanish.", "In our tests on UO₂, CeO₂ and CeF₃, the gap in r²SCAN+U was about 1 to 3 eV too narrow (against the measured gaps in Chen and Kaltsoyannis, J. Phys. Chem. C 126, 11426, 2022; Lukens et al., Chemical Science, 2023; and Itoh et al., Journal of Luminescence, 2009).", "With spin–orbit coupling a gap in r²SCAN+U is usually too narrow, so it needn't be nearer the real one than the gap without.", "r²SCAN+U can choose the wrong magnetic order, or give one to a crystal that really has none."], "caution": "The crystal's structure or ground state is in some doubt; see the notes after the results.", "structure": {"cell": {"a": 8.12, "c": 17.071}, "sites": [["Cs", "2b", 0, 0, 0], ["Ca", "2c", "1/3", "2/3", 0.25], ["U", "2d", "2/3", "1/3", 0.25], ["I", "12i", -0.0014, 0.3696, 0.6432]], "relaxed_in": "r²SCAN+U (U = 1 eV on uranium)", "starting_structure": "a calculated one from the Alexandria database"}, "values": {"filled_shells": {"Cs 5p": {"electrons_per_atom": 6.0, "centre_eV": -8.65, "lower_mark_eV": -8.7, "upper_mark_eV": -8.6}, "U 6d": {"electrons_per_atom": 1.8, "centre_eV": null, "lower_mark_eV": null, "upper_mark_eV": -2.2}, "U 5f": {"electrons_per_atom": 3.2, "centre_eV": -0.07, "lower_mark_eV": -1.3, "upper_mark_eV": 0.0}, "I 5p": {"electrons_per_atom": 5.5, "centre_eV": -2.37, "lower_mark_eV": -3.3, "upper_mark_eV": -1.7}}, "shares_within_0.3_eV_of_the_valence_band_top_percent": {"U 5f": 94, "I 5p": 5}, "shares_within_0.3_eV_of_the_conduction_band_bottom_percent": {"U 5f": 59, "U 6d": 26, "I 5p": 5, "Ca 3d": 4, "the rest": 5}, "shares_of_the_highest_filled_state_percent": {"U 5f": 93, "I 5p": 6}, "shares_of_the_lowest_empty_state_percent": {"U 5f": 43, "U 6d": 36, "Ca 3d": 10, "I 5p": 4, "the rest": 7}, "other_spins_edge_below_the_valence_band_top_eV": 1.59, "other_spins_edge_above_the_conduction_band_bottom_eV": 0.54, "top_and_bottom_have_opposite_spins": false}, "ground_state": {"method": "r²SCAN+U", "program": "dft", "energy_above_hull_meV_per_atom": 15, "magnetic_order": "ferromagnetic", "kind_of_order_is_decided_in_this_method": false}, "notes_on_the_results": {"notes": ["Part of U 6d lies far down, among the s bands, which pull its lower mark down to −12.5 eV, and can pull its centre too, which comes out at −3.89 eV, so neither is given as a value.", "The highest energy at which Cs 5p holds most of the states is −8.59 eV, and the next band begins 4.90 eV above that.", "The remaining notes are on the crystal's structure and ground state.", "The magnetic order is undecided, since the lowest states are too close to rank with confidence. The spins lie 8.1 Å or more apart and hardly couple, so they would be paramagnetic at all but the lowest temperatures.", "The electrons with a U may settle in several states, and this is the lowest that a search found in this cell.", "The ground state's band edges weren't searched for again with spin–orbit coupling, so its gap with that may be too wide."]}, "run_times": {"this_property": ["r²SCAN+U single point with density of states, 2 runs (18 atoms, 48 k-points, 256-point k-mesh for the density of states, spin-polarised): 2.6 to 3.2 min each on 16 vCPUs (Intel Xeon).", "Of these, the runs added for the analysis of the shells (methods run: r²SCAN+U) used 42 vCPU-minutes.", "Of these, the runs added for the analysis of the band edges (methods run: r²SCAN+U) used 51 vCPU-minutes.", "A calculation may also rest on runs that weren't added for it."]}}